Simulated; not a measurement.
{"fragment": "CH3CH2CH", "formula": "C3H6", "face": "tetragonal MoSi₂(110)", "about": "Part of a network of reactions for the thermal atomic layer deposition of MoSi2 on itself. The slab was cut from the crystal at rev-vdW-DF2's lattice (a = 3.215, c = 7.867 Å), and is 6.8 Å thick, with its lowest 50% of atoms held and Mo and Si outermost. In rev-vdW-DF2 its surface energy is 8% above that of the lowest face that was tried, (112), at chemical potentials midway between those of the film's equilibria with its two neighbouring solids. In rev-vdW-DF2's tests of this slab with Cl, CO and an adatom, a finer k-mesh than the energies' moved an energy of adsorption by up to 0.005 eV (0.2%), a wider cell (where the site was the same) by 0.007 eV (0.3%), and more held layers by 0.04 eV (2.1%), where the percentages are of those energies' mean size. The film is taken to be this form of the crystal, though it may grow in another, or be amorphous.", "method": "Plane-wave PAW DFT. rev-vdW-DF2 made the structures and vibrations, from starts that learned potentials proposed, and r²SCAN+rVV10, optB88-vdW and RPBE are single points on those structures. optB88-vdW is close kin to rev-vdW-DF2, so their agreement shows little, and RPBE has no dispersion, so it binds large fragments too weakly. A star marks what is adsorbed. Each fragment is alone in its cell on a clean face, where a film that grows is crowded and rough. Energies are electronic, with no zero-point energy unless they say so. The slab is Mo28Si56, with its lowest 42 atoms held, in a cell of 1.25 nm² by 25 Å, with a dipole correction. Its k-mesh is 2×2 shifted for structures and 3×3 for energies, which are extrapolated from a Gaussian smearing of 0.2 eV. Each energy had a search for lower electronic states. rev-vdW-DF2's also tested for a magnet, and the other methods have spin only where it found one. Free molecules and solids were relaxed in rev-vdW-DF2 too, in cells and meshes of their own, and each method has one cutoff for them and the slab. Atoms count as bonded within 1.22 times the sum of their covalent radii plus 0.1 Å, and hollows of different stacking aren't told apart. Wavenumbers are with the slab held still, so by the reduced mass the stretch of a bond to one of its atoms is too low, by up to about half where that atom is much the lighter.", "search": "The learned potential PET-MAD relaxed 112 starts, which were made by docking it at random sites. It then tried 64 changes to the lowest. Another learned potential relaxed 144 more starts. DFT relaxed 5 of the proposed structures.", "known_errors": ["Against 9 binding energies of H, O and small molecules on Ru, Rh and Ir, derived from measurements, the mean absolute error was 0.33 eV (29% of the mean size) in rev-vdW-DF2, 0.49 (43%) in r²SCAN+rVV10, 0.33 (29%) in optB88-vdW and 0.29 (25%) in RPBE. In rev-vdW-DF2, all of them were too strong. RPBE's error is mostly that of NH₃ and two alkanes, which it binds too weakly or not at all. In rev-vdW-DF2, 7 differences between them of over 0.2 eV (0.61 on average) were 25% off, and 100% had the right sign. So rev-vdW-DF2 missed our pass mark (0.2 eV and 25%, with differences under 50% off and 85% right in sign). Trends between faces are barely tested. No measured case had a halogen, a precursor or a large ligand, or was on Mo or a compound.", "A random 75 early fragments were searched again, about three times as hard and from another seed. In rev-vdW-DF2 that found a state over 0.1 eV lower (3% of a mean formation energy) in 6 of them, by at most 0.8 eV. The larger ones among them had had about 50 to 65 starts on PET-MAD, where later ones have 112."], "first_starts_that_became_something_else_on_PET-MAD": {"CH3CHCH2*": 1}, "formation_energy_eV": {"reaction": "3 CH4(g) → CH3CH2CH* + 3 H2(g)", "rev-vdW-DF2": 1.57, "r²SCAN+rVV10": 1.75, "optB88-vdW": 1.61, "RPBE": 2.76, "range": "1.19 eV, 62% of their mean size (0.18 eV without RPBE)", "signs": "agree"}, "in_rev-vdW-DF2": {"bonded": "C to 1 Mo and 2 Si; H to 1 Mo", "bonds_to_the_slab_Å": {"C1–Si(s)": [1.94, 1.95], "C1–Mo(s)": [2.43], "H2–Mo(s)": [1.95]}, "own_bonds_Å": {"C1–H2": 1.2, "C1–C3": 1.53, "C3–H4": 1.1, "C3–H5": 1.1, "C3–C6": 1.53, "C6–H7": 1.1, "C6–H8": 1.1, "C6–H9": 1.13}, "bader_charge_e": -1.31, "bader_charges_e": {"C1": -1.28, "H2": -0.08, "C3": 0.08, "H4": 0.0, "H5": 0.0, "C6": -0.0, "H7": 0.02, "H8": 0.01, "H9": -0.06}, "work_function_eV": {"clean": 4.45, "with_it": 4.04}, "d_band_centre_of_the_bonded_atoms_when_clean_eV": -0.11, "largest_move_of_a_slab_atom_Å": 0.1, "wavenumbers_cm-1": "102 124 153 212 341 418 421 527 691 780 888 1003 1051 1059 1231 1277 1311 1408 1431 1459 1501 1984 2664 2903 2934 2973 3020", "poses_and_their_eV_above_it_on_the_structures_mesh": [["C to 1 Mo and 2 Si; H to 1 Mo", 0.0], ["C to 1 Mo and 2 Si; H to 1 Mo", 0.11], ["C to 2 Mo and 2 Si; H to 1 Mo", 0.37], ["C to 1 Mo and 1 Si", 0.38]], "structure_Å": "C1 0.00 0.00 1.39; H2 0.23 1.13 1.70; C3 -0.06 -0.62 2.80; H4 -0.71 -0.01 3.45; H5 0.95 -0.59 3.24; C6 -0.59 -2.06 2.78; H7 -0.42 -2.57 3.74; H8 -1.66 -2.10 2.56; H9 -0.01 -2.69 2.05; Si(s) 1.22 -0.69 0.04; Si(s) -1.40 -0.19 0.06; Mo(s) 0.37 1.89 -0.09"}, "run_times": ["a search for a fragment's poses with the learned potential PET-MAD (93 atoms): 636 s on 16 vCPUs (Intel Xeon).", "relaxations with a learned potential, and not DFT (93 atoms): 37 s on one shared H100.", "rev-vdW-DF2 relaxation of a slab, 6 runs (84 to 93 atoms): 23 to 286 s each on 16 vCPUs (AMD EPYC, Intel Xeon).", "rev-vdW-DF2 single point on a slab, with a search for lower electronic states, 3 runs (84 to 93 atoms): 23 to 340 s each on 16 vCPUs (AMD EPYC, Intel Xeon).", "r²SCAN+rVV10 single point on a slab, with a search for lower electronic states, 2 runs (84 to 93 atoms): 89 to 129 s each on 16 vCPUs (AMD EPYC).", "optB88-vdW single point on a slab, with a search for lower electronic states, 2 runs (84 to 93 atoms): 34 to 129 s each on 16 vCPUs (AMD EPYC, Intel Xeon).", "RPBE single point on a slab, with a search for lower electronic states, 2 runs (84 to 93 atoms): 37 to 71 s each on 16 vCPUs (AMD EPYC, Intel Xeon).", "rev-vdW-DF2 force constants of an adsorbate by finite differences in the DFT code, 2 runs (93 atoms): 374 to 737 s each on 16 vCPUs (AMD EPYC, Intel Xeon)."]}